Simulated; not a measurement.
{"material": "amorphous Si₈₀Mg₁₅B₅ oxynitride with 18% N", "family": "silicate glasses and oxynitrides", "design": {"base": "Si", "second": "B", "second_percent": 5, "third": "Mg", "third_percent": 15, "fourth": null, "fourth_percent": 0, "nitrogen": 18}, "nominal_atomic_percent": {"B": 1.87, "Mg": 5.61, "N": 11.27, "O": 51.34, "Si": 29.91}, "method": "One cell of this glass, which learned potentials quenched from the melt and DFT then relaxed. One cell's values scatter about the glass's. Springs kept the hot anions from pairing. So fast a quench leaves more disorder than a real glass has, and the composition may really crystallise or unmix. VASP then calculated the cells in r²SCAN+rVV10 at one k-point, without spin. A cell counts as relaxed if no force is over 0.15 eV/Å. A learned potential proposes how the ions follow a strain or a field, and directions in which it slides are pinned. That can leave one cell's modulus a fifth too high. The moduli are Voigt's averages, an upper bound. Neighbours are counted within 1.32 times the cation's usual distance to its three nearest anions, and their means are over the cations. The mean bond length averages each kind of bond's median. The formation energy is from the elements' crystals and molecules, whose runs had their own cutoff and k-meshes, with no correction. The electrons' responses are plain r²SCAN's. The spectrum is of independent electrons on a finer mesh, with the empty bands raised by HSE06's shift. Tauc's line is fitted where α is 30,000 to 200,000 per cm, and no gap is given where it ends well below the cells' lowest transitions. The index is at 633 nm, from ε∞ in a finite field, with that spectrum's dispersion.", "check_against_measurements": {"summary": "Against measurements on dense films and bulk glasses of oxides and oxynitrides, this method's mean error, and its root-mean-square error in a change, were: density 1% low and 5% (45 cases); Young's modulus 18% low and 21% (29 cases); index 1% high and 3% (34 cases); dielectric constant κ 3% low and 37% (76 cases); Tauc gap 13% low and 23% (31 cases, and 1 with no value). Over amorphous materials of all sorts, they were 1% high and 2% for 50 bond lengths, and 1% high and 13% for 53 coordination numbers. No formation energy or thermal conductivity was compared.", "properties": {"density": {"bar": "met", "least_change_taken_as_resolved": "12%"}, "Young's modulus": {"bar": "missed, with an error in a change of 21% (23% among films), against a bar of 11% and 64% for predicting no change", "least_change_taken_as_resolved": "26%"}, "refractive index": {"bar": "missed, with an error in a change of 4.1% among films, against a bar of 3.5% and 19% for predicting no change", "least_change_taken_as_resolved": "7%"}, "dielectric constant κ": {"bar": "missed, with an error in a change of 37% (45% among films), against a bar of 15% and 90% for predicting no change", "least_change_taken_as_resolved": "45%"}, "Tauc gap": {"bar": "missed, with an error in a change of 23%, against a bar of 9% and 39% for predicting no change", "least_change_taken_as_resolved": "26%"}, "mean bond length": {"bar": "missed, with an error in a change of 2.7% among films, against a bar of 2% and 22% for predicting no change", "least_change_taken_as_resolved": "4%"}, "mean coordination number": {"bar": "missed, with an error in a change of 13% (15% among films), against a bar of 10% and 69% for predicting no change", "least_change_taken_as_resolved": "17%"}}}, "atoms_in_the_cell": {"B": 3, "Mg": 5, "N": 11, "O": 51, "Si": 29}, "density_g_per_cm3": 2.547, "youngs_modulus_gpa": 88.892, "mean_coordination": 4.081, "mean_bond_length_angstrom": 1.708, "formation_energy_ev_per_atom": -2.523, "static_dielectric_constant": 5.44, "refractive_index": 1.603, "tauc_gap_ev": 6.179, "bulk_modulus_gpa": 39.17, "shear_modulus_gpa": 39.622, "electronic_dielectric_constant": 2.531, "hse06_gap_between_levels_at_gamma_ev": 5.252, "failures": [], "structure_from_the_learned_potential": {"cubic_cell_side_angstrom": 10.841, "positions_angstrom": {"B": [[10.672, 4.83, 7.632], [2.081, 10.496, 4.418], [8.234, 9.327, 7.66]], "Mg": [[5.542, 1.999, 7.62], [8.026, 8.446, 9.811], [10.482, 9.454, 3.315], [8.255, 7.845, 1.841], [2.28, 3.979, 6.787]], "N": [[7.11, 4.531, 10.275], [10.558, 6.261, 7.252], [2.993, 9.729, 9.931], [9.419, 4.274, 7.028], [8.056, 1.655, 7.336], [8.23, 0.961, 4.527], [3.517, 10.708, 3.95], [0.916, 0.665, 3.743], [10.472, 0.881, 6.185], [3.272, 1.324, 10.547], [10.327, 7.593, 2.48]], "O": [[9.419, 8.553, 8.069], [2.927, 4.24, 0.029], [9.55, 3.575, 0.458], [7.665, 3.066, 2.805], [5.944, 6.255, 8.23], [10.617, 4.933, 2.451], [4.534, 0.529, 8.234], [1.165, 8.328, 8.497], [4.744, 8.147, 2.994], [9.571, 1.459, 9.721], [0.897, 4.189, 8.024], [1.588, 9.147, 3.982], [1.859, 10.628, 1.492], [0.968, 2.655, 10.333], [7.066, 8.471, 7.85], [1.184, 6.514, 4.268], [10.458, 6.124, 0.138], [7.852, 6.506, 6.351], [5.726, 2.736, 0.987], [2.82, 6.811, 9.823], [4.459, 10.203, 1.45], [5.059, 5.689, 10.429], [10.064, 2.855, 4.191], [5.897, 10.384, 3.891], [5.878, 5.869, 2.055], [8.326, 9.928, 6.398], [6.988, 7.413, 0.238], [10.56, 1.319, 1.379], [4.135, 5.915, 4.068], [8.388, 9.413, 3.136], [3.719, 5.125, 6.516], [2.921, 7.593, 5.797], [2.058, 10.597, 5.854], [4.93, 1.605, 5.854], [9.553, 5.91, 4.605], [8.25, 5.693, 1.488], [7.165, 0.705, 2.048], [3.383, 6.371, 1.53], [9.393, 8.584, 0.31], [5.41, 7.255, 5.947], [6.974, 1.691, 9.776], [2.1, 2.417, 1.827], [1.831, 0.861, 8.219], [1.195, 8.244, 0.335], [6.691, 3.903, 7.662], [0.312, 8.423, 6.006], [7.696, 3.455, 5.339], [8.067, 10.289, 8.846], [5.072, 3.397, 9.267], [1.535, 2.324, 5.828], [5.217, 1.988, 3.328]], "Si": [[3.176, 10.648, 0.536], [10.361, 2.255, 0.036], [4.757, 0.934, 4.48], [6.422, 2.143, 2.286], [4.533, 9.725, 2.999], [4.541, 6.548, 2.656], [5.956, 4.854, 8.982], [10.801, 7.891, 7.525], [0.253, 1.8, 4.844], [8.43, 2.655, 4.16], [9.278, 5.798, 6.196], [6.285, 3.026, 10.366], [3.218, 0.402, 9.043], [1.166, 1.112, 2.121], [8.785, 0.598, 6.141], [10.616, 7.648, 0.78], [3.494, 5.765, 0.02], [6.728, 5.842, 0.606], [1.281, 0.838, 6.733], [2.089, 8.275, 9.824], [8.218, 1.047, 8.959], [10.648, 6.232, 3.435], [4.046, 6.398, 5.632], [1.544, 7.896, 5.057], [6.563, 7.146, 7.054], [9.695, 5.04, 1.098], [2.415, 2.722, 0.222], [8.031, 3.364, 6.939], [7.513, 10.711, 3.408]]}}, "structure_relaxed_by_dft": {"cubic_cell_side_angstrom": 10.811, "positions_angstrom": {"B": [[10.556, 4.884, 7.567], [2.102, 10.431, 4.387], [8.227, 9.361, 7.692]], "Mg": [[5.475, 1.991, 7.626], [7.619, 8.386, 9.842], [10.439, 9.353, 3.557], [8.165, 7.883, 1.983], [2.196, 3.909, 6.846]], "N": [[6.742, 4.54, 10.447], [10.586, 6.293, 7.082], [3.001, 9.659, 9.911], [9.239, 4.425, 7.016], [8.027, 1.726, 7.357], [8.23, 1.002, 4.561], [3.528, 10.658, 3.939], [0.887, 0.618, 3.735], [10.471, 0.908, 6.213], [3.33, 1.269, 10.548], [10.289, 7.609, 2.417]], "O": [[9.415, 8.571, 7.999], [2.987, 4.203, 0.113], [9.597, 3.623, 0.281], [7.688, 3.016, 2.736], [6.682, 6.183, 8.377], [10.783, 4.944, 2.293], [4.689, 0.413, 8.311], [1.211, 8.42, 8.27], [4.879, 8.079, 2.999], [9.659, 1.442, 9.619], [0.746, 4.16, 8.004], [1.68, 9.079, 3.909], [1.887, 10.562, 1.508], [1.072, 2.637, 10.293], [7.022, 8.533, 7.848], [1.232, 6.488, 4.163], [10.369, 6.234, 0.027], [7.922, 6.783, 6.088], [5.596, 2.55, 1.053], [2.379, 6.805, 9.95], [4.486, 10.109, 1.47], [4.552, 5.716, 9.492], [10.057, 2.876, 4.203], [5.894, 10.327, 3.984], [5.944, 5.635, 2.218], [8.287, 9.975, 6.421], [6.782, 7.285, 0.45], [10.549, 1.36, 1.342], [4.105, 5.923, 4.059], [8.38, 9.356, 3.314], [3.651, 5.005, 6.498], [2.901, 7.519, 5.816], [2.045, 10.511, 5.828], [4.752, 1.579, 5.926], [9.58, 5.811, 4.462], [8.367, 5.601, 1.55], [7.155, 0.613, 2.11], [3.676, 6.384, 1.314], [9.037, 8.555, 0.336], [5.369, 7.048, 6.181], [7.097, 1.756, 9.912], [2.135, 2.355, 1.856], [1.973, 0.879, 8.169], [0.828, 8.566, 0.1], [6.519, 3.889, 7.597], [0.247, 8.426, 5.802], [7.632, 3.48, 5.287], [8.051, 10.298, 8.872], [5.035, 3.231, 9.236], [1.576, 2.297, 5.79], [5.306, 1.977, 3.464]], "Si": [[3.2, 10.566, 0.556], [10.412, 2.258, 10.779], [4.728, 0.908, 4.539], [6.417, 2.063, 2.318], [4.568, 9.654, 3.028], [4.615, 6.477, 2.635], [5.862, 4.864, 8.942], [10.764, 7.934, 7.38], [0.267, 1.786, 4.833], [8.418, 2.677, 4.137], [9.254, 5.876, 6.054], [6.129, 2.95, 10.416], [3.312, 0.351, 9.037], [1.158, 1.066, 2.113], [8.778, 0.66, 6.179], [10.394, 7.765, 0.696], [3.398, 5.752, 10.621], [6.873, 5.722, 0.855], [1.331, 0.819, 6.717], [1.916, 8.347, 9.734], [8.226, 1.087, 8.975], [10.678, 6.22, 3.314], [4.011, 6.299, 5.664], [1.58, 7.846, 4.988], [6.691, 7.13, 7.082], [9.808, 5.046, 0.986], [2.494, 2.672, 0.265], [7.915, 3.424, 6.904], [7.508, 10.667, 3.516]]}}, "run_times": ["melt and quench on the learned potential PET-MAD-S 1.6 (with VASP's single points, to correct its pressure), 6 runs (99 to 104 atoms): 6,287 to 7,248 s each on 4 vCPUs (AMD EPYC).", "r²SCAN+rVV10 relaxation in VASP, 6 runs (99 to 104 atoms): 215 to 470 s each on 16 vCPUs (AMD EPYC, Intel Xeon).", "r²SCAN response to a field in VASP, 4 runs (99 to 104 atoms): 631 to 1,389 s each on 16 vCPUs (AMD EPYC, Intel Xeon).", "r²SCAN+rVV10 force constants in VASP, 4 runs (99 to 104 atoms): 561 to 647 s each on 16 vCPUs (AMD EPYC, Intel Xeon).", "r²SCAN+rVV10 elastic constants in VASP, 6 runs (99 to 104 atoms): 781 to 993 s each on 16 vCPUs (AMD EPYC).", "HSE06 levels in VASP, 4 runs (99 to 104 atoms): 117 to 209 s each on 16 vCPUs (AMD EPYC, Intel Xeon).", "r²SCAN optical spectrum in VASP, 4 runs (99 to 104 atoms): 510 to 813 s each on 16 vCPUs (AMD EPYC, Intel Xeon).", "r²SCAN response to a field in VASP (again, by damped steps, as the Born charges had missed their sum rule) (99 atoms): 3,323 s on 16 vCPUs (AMD EPYC)."]}